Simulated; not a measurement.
{"formula": "Ca2Pd7Al12", "space_group": "P-6", "property": "orbital make-up of the electronic states", "method": {"name": "r²SCAN, with Löwdin's projections of the states", "program": "our DFT code", "known_error": "In our tests on 61 crystals, our DFT code and VASP agreed within 0.05 eV on a centre and 1 point on a share nine times in ten, but another choice of orbitals often changes a share by 10 to 60% of itself, and typically moves a centre by 0.1 eV, or by 0.3 for an early metal's d and 0.7 for a metal's p."}, "notes": ["Our DFT code projects the states on free atoms' orbitals, made orthogonal by Löwdin's method, and our own script averages over energy, so counts and shares are approximate.", "A shell's centre is the mean energy of the middle 80% of its filled states, over all its element's atoms, and its marks are the means around their 10% and 90% points. Its count includes its share of the bonds, so a formally empty shell has one too.", "Energies are from the Fermi level, and states are counted down to −12 eV, or −17 for Al 3p. A shell may have gaps between its marks, so its centre is a mean and needn't be a level. Weight in a distant band can pull a mark far out, and the centre too.", "Densities of states are of both spins, and are converged to about 5%, except beside narrow peaks and in dips. Those at the Fermi level are averaged over about 0.1 eV, so beside a steep edge they take in its tail.", "The rest of the states lies in shells that aren't named, such as most elements' outer s, or in no orbital, as between the atoms. Most metals' empty p shells aren't projected on, so their neighbours' counts and shares take in part of that weight.", "The empty d shell of Ca is projected on for the shares, and not for the counts.", "The d shell of Ca is wide enough to take in part of the neighbours' states, so its weight at the Fermi level can be too high."], "values": {"filled_shells": {"Pd 4d": {"electrons_per_atom": 9.3, "centre_eV": -4.06, "lower_mark_eV": -5.6, "upper_mark_eV": -2.6}, "Al 3p": {"electrons_per_atom": 2.3, "centre_eV": -3.52, "lower_mark_eV": -7.5, "upper_mark_eV": -0.5}}, "states_at_the_fermi_level_per_eV_per_atom": 0.34, "mean_states_per_eV_per_atom_in_ranges_from_the_fermi_level": {"−1.5 to 0 eV": 0.39, "−0.3 to 0 eV": 0.39, "0 to 0.3 eV": 0.26, "0 to 1.5 eV": 0.24}, "shares_at_the_fermi_level_percent": {"Al 3p": 60, "Pd 4d": 15, "Ca 3d": 10, "the rest": 14}, "states_at_the_fermi_level_per_eV_per_atom_of_its_element": {"Ca 3d": 0.36, "Pd 4d": 0.16, "Al 3p": 0.36}}, "structure": {"cell": {"a": 9.879, "c": 4.183}, "sites": [["Ca", "1a", 0, 0, 0], ["Ca", "1d", "1/3", "2/3", 0.5], ["Pd", "1e", "2/3", "1/3", 0], ["Pd", "3j", 0.0151, 0.4615, 0], ["Pd", "3k", 0.2482, 0.2435, 0.5], ["Al", "3j", 0.1578, 0.7694, 0], ["Al", "3j", 0.3749, 0.206, 0], ["Al", "3k", 0.0133, 0.2808, 0.5], ["Al", "3k", 0.5468, 0.412, 0.5]], "relaxed_in": "r²SCAN", "starting_structure": "a calculated one from the Alexandria database"}, "ground_state": {"method": "r²SCAN", "program": "our DFT code", "energy_above_hull_meV_per_atom": 27, "magnetic_order": "none"}, "notes_on_the_results": {"notes": ["Within 1.5 eV of the Fermi level the density of states, per eV and atom and averaged over about 0.1 eV, is highest (0.47) at −1.30 eV. Within 1.5 eV of the Fermi level it is lowest (0.16) at +0.50 eV."]}, "run_times": {"this_property": ["Our DFT code, r²SCAN single point with density of states, 2 runs (21 atoms, 144 k-points, 1,024-point k-mesh for the density of states): 58 to 64 s each on 16 vCPUs (AMD EPYC).", "Of these, the runs added for the analysis of the shells (methods run: r²SCAN) used 15 vCPU-minutes.", "Of these, the runs added for the analysis of the Fermi level (methods run: r²SCAN) used 17 vCPU-minutes.", "A calculation may also rest on runs that weren't added for it."]}}